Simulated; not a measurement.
{"formula": "Hf5Ga3", "space_group": "P6_3/mcm", "property": "electric field gradients and quadrupole couplings", "method": {"name": "r²SCAN", "program": "dft", "known_error": "In our tests on 74 crystals, none a known magnet or with a U, 83 quadrupole couplings lay typically 10% from the measured ones, but small ones can be far off, and in four salts with nearly degenerate d orbitals Fe's Mössbauer splittings were mostly 1.6 to 3 times too large."}, "notes": ["The gradients are for atoms at rest. Vzz is the tensor's principal value of largest size. A coupling is the size of eQVzz/h, for the isotope's tabulated quadrupole moment Q (Stone, IAEA, INDC(NDS)-0833, 2021). A site's number counts its element's sites in the structure's order.", "Spin–orbit coupling is left out, which can move the gradients at and beside Hf. In our tests it moved some heavy elements' by next to nothing, and Bi's in Bi₂Se₃ by over half.", "The gradients are those of the magnetic state, whose order, uneven filling of the orbitals or slight distortion can give a site a gradient or an asymmetry that the structure's symmetry forbids. Where it makes a site's atoms differ, the largest is given. An NQR line leaves out the hyperfine field of that order, which would split it."], "caution": "Some of these results are doubtful; see the notes after them.", "structure": {"cell": {"a": 7.961, "c": 5.678}, "sites": [["Hf", "4d", "1/3", "2/3", 0], ["Hf", "6g", 0.2427, 0, 0.25], ["Ga", "6g", 0.6075, 0, 0.25]], "relaxed_in": "r²SCAN", "starting_structure": "a measured one from the Crystallography Open Database"}, "values": {"sites": {"Hf1": {"Vzz_1e21_V_per_m2": -2.39, "asymmetry": 0.0, "isotope": "177Hf", "quadrupole_coupling_size_MHz": 194, "highest_NQR_line_MHz": 41.6}, "Hf2": {"Vzz_1e21_V_per_m2": -16.4, "asymmetry": 0.01, "isotope": "177Hf", "quadrupole_coupling_size_MHz": 1340, "highest_NQR_line_MHz": 287}, "Ga": {"Vzz_1e21_V_per_m2": 5.67, "asymmetry": 0.09, "Vzz_axis": "along c", "isotope": "69Ga", "quadrupole_coupling_size_MHz": 23.4, "highest_NQR_line_MHz": 11.7}}}, "ground_state": {"method": "r²SCAN", "program": "dft", "energy_above_hull_meV_per_atom": 0, "magnetic_order": "ferromagnetic", "kind_of_order_is_decided_in_this_method": false}, "notes_on_the_results": {"notes": ["By Löwdin's projections, Ga's p orbital along the axis of Vzz holds 0.84 electrons, and the two across it 0.94 each on average. These counts move charge from anions to cations, so they compare only between sites with like neighbours, and to about 0.03 electron. In our tests an imbalance of under 0.2 electron followed the gradient poorly.", "At Hf1 and Hf2, a coarser mesh of k-points may change the gradient by up to a quarter, or by 0.04 × 10²¹ V/m² where it is small.", "The remaining notes are on the crystal's structure and ground state.", "Learned potentials relaxed some other structures of this formula and put them higher, and DFT didn't calculate them, so one may still be lower.", "The magnetic order is undecided, since the lowest states are too close to rank with confidence. DFT often gives a metal weak moments that the real one lacks, so this one's may not be real.", "The moments vanish in a run with spin–orbit coupling, so the magnetic order that is given may exist only without it."]}, "run_times": {"this_property": ["r²SCAN single point with electric field gradients, 2 runs (16 atoms, spin-polarised): 79 s (441 k-points) and 85 s (704 k-points) on 16 vCPUs (AMD EPYC).", "r²SCAN single point (16 atoms, 432 k-points, spin-polarised): 89 s on 16 vCPUs (AMD EPYC).", "Together these used 67 vCPU-minutes."]}}